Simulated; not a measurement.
{"formula": "Y2Mg3Pd4", "space_group": "P-3m1", "property": "electric field gradients and quadrupole couplings", "method": {"name": "r²SCAN", "program": "our DFT code", "known_error": "In our tests on 74 crystals, 83 quadrupole couplings of various elements lay typically 10% from the measured ones, and within 25% four times in five, though small ones can be far off."}, "notes": ["The gradients are for atoms at rest. Vzz is the tensor's principal value of largest size. A coupling is the size of eQVzz/h, for the isotope's tabulated quadrupole moment Q (Stone, IAEA, INDC(NDS)-0833, 2021). A site's number counts its element's sites in the structure's order."], "caution": "Some of these results are doubtful; see the notes after them.", "values": {"sites": {"Y": {"Vzz_1e21_V_per_m2": 3.73, "asymmetry": 0.0}, "Mg1": {"Vzz_1e21_V_per_m2": 0.38, "asymmetry": 0.0, "Vzz_axis": "along c (towards a neighbouring Pd)", "isotope": "25Mg", "quadrupole_coupling_size_MHz": 1.84, "highest_NQR_line_MHz": 0.552}, "Mg2": {"Vzz_1e21_V_per_m2": 0.28, "asymmetry": 0.0, "Vzz_axis": "along c (towards a neighbouring Pd)", "isotope": "25Mg", "quadrupole_coupling_size_MHz": 1.34, "highest_NQR_line_MHz": 0.401}, "Pd1": {"Vzz_1e21_V_per_m2": -6.04, "asymmetry": 0.0, "isotope": "105Pd", "quadrupole_coupling_size_MHz": 96.3, "highest_NQR_line_MHz": 28.9}, "Pd2": {"Vzz_1e21_V_per_m2": -1.9, "asymmetry": 0.0, "isotope": "105Pd", "quadrupole_coupling_size_MHz": 30.4, "highest_NQR_line_MHz": 9.11}}}, "structure": {"cell": {"a": 4.693, "c": 9.091}, "sites": [["Y", "2d", "1/3", "2/3", 0.2137], ["Mg", "1a", 0, 0, 0], ["Mg", "2d", "1/3", "2/3", 0.58], ["Pd", "2c", 0, 0, 0.3503], ["Pd", "2d", "1/3", "2/3", 0.8962]], "relaxed_in": "r²SCAN", "starting_structure": "a calculated one from the Alexandria database"}, "ground_state": {"method": "r²SCAN", "program": "our DFT code", "energy_above_hull_meV_per_atom": 78, "magnetic_order": "none"}, "notes_on_the_results": {"notes": ["The gradient at Pd1 and Pd2 is what is left of large parts that cancel. In our repeats of gradients over 0.3 × 10²¹ V/m² that passed our other checks, our DFT code's and VASP's sizes differed by over a quarter at 3 of 36 sites of Pd and 12 of 55 of Pt.", "At Y, Pd1 and Pd2, a coarser mesh of k-points may change the gradient by up to a quarter, or by 0.04 × 10²¹ V/m² where it is small."]}, "run_times": {"this_property": ["Our DFT code, r²SCAN single point with electric field gradients, 2 runs (9 atoms): 8 s (1,344 k-points) and 11 s (2,700 k-points) on 16 vCPUs (AMD EPYC)."]}}